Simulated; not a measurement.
{"series": "The ions of Ti(SMe2)X4, in the gas", "what_changes": "the ligand X", "about": "These values are gathered from the members' own records, and the series may have further members that aren't given here. A pair of members is compared in the methods that have both. The methods disagree on it if two put it in opposite orders, each by more than any stated margin, and it's otherwise too close to tell if one is within that margin. Signs are counted likewise. A percentage is null where the mean size is within the margin. Agreement between methods doesn't show that they're right.", "quantities": [{"quantity": "the vertical ionisation energy, in eV", "methods_and_checks": ["Single points in PySCF, in a triple-zeta basis with diffuse functions (quadruple zeta for CCSD(T)), on ωB97X-D3(BJ) structures, with a shared spin–orbit shift and, unless the value is vertical, zero-point energy. A member may never have been made. The check that follows covers only the members that are marked as within it. On 24 measured vertical ionisation energies of transition metals' compounds (d⁰ and d¹⁰ halides and oxides, metallocenes and two carbonyls), ωB97M-V is off by a mean of 0.22 eV (2.3%), which passes the limit of 5% that was set beforehand, as do its trends."], "members": [{"member": "TiF4(SMe2) (X = F)", "ωB97M-V": 10.06, "PBE0-D3(BJ)": 9.92, "r²SCAN-D4": 9.74, "B2GP-PLYP-D3(BJ)": 10.02}, {"member": "TiCl4(SMe2) (X = Cl)", "ωB97M-V": 9.78, "PBE0-D3(BJ)": 9.52, "r²SCAN-D4": 9.32, "B2GP-PLYP-D3(BJ)": 9.69}, {"member": "Ti(OMe)4(SMe2) (X = OMe, methoxo)", "ωB97M-V": 8.71, "PBE0-D3(BJ)": 8.33, "r²SCAN-D4": 7.99, "B2GP-PLYP-D3(BJ)": 8.6}], "agreement": {"margin": 0.05, "all methods": {"on_each_member's_sign": {"agree": 3, "disagree": 0}, "on_each_pair's_order": {"agree": 3, "disagree": 0}}, "PBE0-D3(BJ) against ωB97M-V": {"on_each_member's_sign": {"agree": 3, "disagree": 0}, "on_each_pair's_order": {"agree": 3, "disagree": 0}, "mean_difference": -0.26, "mean_absolute_difference_as_percent_of_the_mean_size": 2.7, "mean_absolute_difference_in_changes_between_members_as_percent_of_their_mean_size": 17.8}, "r²SCAN-D4 against ωB97M-V": {"on_each_member's_sign": {"agree": 3, "disagree": 0}, "on_each_pair's_order": {"agree": 3, "disagree": 0}, "mean_difference": -0.5, "mean_absolute_difference_as_percent_of_the_mean_size": 5.3, "mean_absolute_difference_in_changes_between_members_as_percent_of_their_mean_size": 29.6}, "B2GP-PLYP-D3(BJ) against ωB97M-V": {"on_each_member's_sign": {"agree": 3, "disagree": 0}, "on_each_pair's_order": {"agree": 3, "disagree": 0}, "mean_difference": -0.08, "mean_absolute_difference_as_percent_of_the_mean_size": 0.8, "mean_absolute_difference_in_changes_between_members_as_percent_of_their_mean_size": 5.2}}}, {"quantity": "the adiabatic ionisation energy, in eV", "methods_and_checks": ["Single points in PySCF, in a triple-zeta basis with diffuse functions (quadruple zeta for CCSD(T)), on ωB97X-D3(BJ) structures, with a shared spin–orbit shift and, unless the value is vertical, zero-point energy. A member may never have been made. Each ion has the lowest form that any start reached. Other isomers weren't searched for, and may lie lower. The check that follows covers only the members that are marked as within it. On 23 measured adiabatic ionisation energies of transition metals' compounds (small oxides, carbonyls, Cp compounds and three monofluorides), ωB97M-V is off by a mean of 0.22 eV (2.9%), which passes the limit of 5% that was set beforehand, as do its trends."], "members": [{"member": "TiF4(SMe2) (X = F)", "note": "TiF4(SMe2)⁺ has 1 stretched or broken Ti–S bond (4.54 Å). Without the long bond, its pieces are TiF4 (Hirshfeld charge +0.07) and C2H6S (Hirshfeld charge +0.93). So this value isn't comparable with an intact ion's.", "ωB97M-V": 8.85, "PBE0-D3(BJ)": 8.75, "r²SCAN-D4": 8.71, "B2GP-PLYP-D3(BJ)": 8.87}, {"member": "TiCl4(SMe2) (X = Cl)", "note": "TiCl4(SMe2)⁺ has 1 stretched or broken Ti–S bond (4.02 Å). Without the long bond, its pieces are TiCl4 (Hirshfeld charge +0.19) and C2H6S (Hirshfeld charge +0.81). So this value isn't comparable with an intact ion's.", "ωB97M-V": 8.71, "PBE0-D3(BJ)": 8.6, "r²SCAN-D4": 8.49, "B2GP-PLYP-D3(BJ)": 8.73}, {"member": "Ti(OMe)4(SMe2) (X = OMe, methoxo)", "note": "Ti(OMe)4(SMe2)⁺ has 1 stretched or broken Ti–S bond (3.69 Å). Without the long bond, its pieces are C4H12O4Ti (Hirshfeld charge +0.32) and C2H6S (Hirshfeld charge +0.68). They share the spin, and are closest at O and S (2.35 Å). DFT tends to favour such a sharing of the charge falsely. So this value isn't comparable with an intact ion's.", "ωB97M-V": 7.66, "PBE0-D3(BJ)": 7.45, "r²SCAN-D4": 7.37, "B2GP-PLYP-D3(BJ)": 7.58}], "agreement": {"margin": 0.05, "all methods": {"on_each_member's_sign": {"agree": 3, "disagree": 0}, "on_each_pair's_order": {"agree": 3, "disagree": 0}}, "PBE0-D3(BJ) against ωB97M-V": {"on_each_member's_sign": {"agree": 3, "disagree": 0}, "on_each_pair's_order": {"agree": 3, "disagree": 0}, "mean_difference": -0.14, "mean_absolute_difference_as_percent_of_the_mean_size": 1.7, "mean_absolute_difference_in_changes_between_members_as_percent_of_their_mean_size": 9.2}, "r²SCAN-D4 against ωB97M-V": {"on_each_member's_sign": {"agree": 3, "disagree": 0}, "on_each_pair's_order": {"agree": 3, "disagree": 0}, "mean_difference": -0.217, "mean_absolute_difference_as_percent_of_the_mean_size": 2.6, "mean_absolute_difference_in_changes_between_members_as_percent_of_their_mean_size": 12.6}, "B2GP-PLYP-D3(BJ) against ωB97M-V": {"on_each_member's_sign": {"agree": 3, "disagree": 0}, "on_each_pair's_order": {"agree": 3, "disagree": 0}, "mean_difference": -0.0133, "mean_absolute_difference_as_percent_of_the_mean_size": 0.5, "mean_absolute_difference_in_changes_between_members_as_percent_of_their_mean_size": 8.4}}}, {"quantity": "the adiabatic electron affinity, in eV", "methods_and_checks": ["Single points in PySCF, in a triple-zeta basis with diffuse functions (quadruple zeta for CCSD(T)), on ωB97X-D3(BJ) structures, with a shared spin–orbit shift and, unless the value is vertical, zero-point energy. A member may never have been made. Each ion has the lowest form that any start reached. Other isomers weren't searched for, and may lie lower. The check that follows covers only the members that are marked as within it. On 36 measured adiabatic electron affinities of transition metals' compounds (mostly oxides and carbonyls, with only two halides), ωB97M-V is off by a mean of 0.20 eV (9.8%), which passes the limit of 12% that was set beforehand, as do its trends."], "members": [{"member": "TiF4(SMe2) (X = F)", "note": "TiF4(SMe2)⁻ has 1 stretched or broken Ti–S bond (4.64 Å). Without the long bond, its pieces are TiF4 (Hirshfeld charge -0.93) and C2H6S (Hirshfeld charge -0.07). So this value isn't comparable with an intact ion's.", "ωB97M-V": 1.56, "PBE0-D3(BJ)": 1.35, "r²SCAN-D4": 0.91, "B2GP-PLYP-D3(BJ)": 1.35}, {"member": "TiCl4(SMe2) (X = Cl)", "note": "ωB97M-V lies 0.33 eV outside the other functionals' range for this value, so the main value is unsure. In smaller compounds of transition metals where it did so, CCSD(T) usually lay towards the others.", "ωB97M-V": 2.96, "PBE0-D3(BJ)": 2.63, "r²SCAN-D4": 2.27, "B2GP-PLYP-D3(BJ)": 2.45}, {"member": "Ti(OMe)4(SMe2) (X = OMe, methoxo)", "ωB97M-V": 0.62, "PBE0-D3(BJ)": 0.39, "r²SCAN-D4": 0.13, "B2GP-PLYP-D3(BJ)": 0.25}], "agreement": {"margin": 0.05, "all methods": {"on_each_member's_sign": {"agree": 3, "disagree": 0}, "on_each_pair's_order": {"agree": 3, "disagree": 0}}, "PBE0-D3(BJ) against ωB97M-V": {"on_each_member's_sign": {"agree": 3, "disagree": 0}, "on_each_pair's_order": {"agree": 3, "disagree": 0}, "mean_difference": -0.257, "mean_absolute_difference_as_percent_of_the_mean_size": 15.0, "mean_absolute_difference_in_changes_between_members_as_percent_of_their_mean_size": 5.1}, "r²SCAN-D4 against ωB97M-V": {"on_each_member's_sign": {"agree": 3, "disagree": 0}, "on_each_pair's_order": {"agree": 3, "disagree": 0}, "mean_difference": -0.61, "mean_absolute_difference_as_percent_of_the_mean_size": 35.6, "mean_absolute_difference_in_changes_between_members_as_percent_of_their_mean_size": 8.5}, "B2GP-PLYP-D3(BJ) against ωB97M-V": {"on_each_member's_sign": {"agree": 3, "disagree": 0}, "on_each_pair's_order": {"agree": 3, "disagree": 0}, "mean_difference": -0.363, "mean_absolute_difference_as_percent_of_the_mean_size": 21.2, "mean_absolute_difference_in_changes_between_members_as_percent_of_their_mean_size": 12.8}}}, {"quantity": "the peak of the total cross section for ionisation by electrons, in Å²", "methods_and_checks": ["The binary-encounter-Bethe (BEB) model, on PySCF's Hartree–Fock orbitals with its threshold moved to DFT's ionisation energy, or on G₀W₀'s levels from ωB97X-D3(BJ). Both have core potentials beyond Ne. On 1 measured peak cross section of a transition metal's compound, BEB on Hartree–Fock's levels is off by 0.30 Å² (2.0%), but that is too few to judge."], "members": [{"member": "TiF4(SMe2) (X = F)", "BEB on Hartree–Fock's levels": 14.5, "BEB on G₀W₀'s levels": 17.1}, {"member": "TiCl4(SMe2) (X = Cl)", "BEB on Hartree–Fock's levels": 23.7, "BEB on G₀W₀'s levels": 27.5}, {"member": "Ti(OMe)4(SMe2) (X = OMe, methoxo)", "BEB on Hartree–Fock's levels": 29.5, "BEB on G₀W₀'s levels": 34.8}], "agreement": {"BEB on G₀W₀'s levels against BEB on Hartree–Fock's levels": {"on_each_member's_sign": {"agree": 3, "disagree": 0}, "on_each_pair's_order": {"agree": 3, "disagree": 0}, "mean_difference": 3.9, "mean_absolute_difference_as_percent_of_the_mean_size": 17.3, "mean_absolute_difference_in_changes_between_members_as_percent_of_their_mean_size": 18.0}}}, {"quantity": "the mean static electronic polarisability, in Å³", "methods_and_checks": ["ωB97M-V without its VV10 term, in PySCF, with all electrons in x2c-TZVPPall and diffuse functions. The polarisability is the electronic part alone, from the dipole in small static fields. The check that follows covers only the members that are marked as within it. On 16 measured polarisabilities (of hydrides, halides, three metallocenes and OsO4), ωB97M-V is off by a mean of 0.31 Å³ (3.6%), which passes the limit of 6% that was set beforehand, as do its trends."], "members": [{"member": "TiF4(SMe2) (X = F)", "ωB97M-V": 12.2}, {"member": "TiCl4(SMe2) (X = Cl)", "ωB97M-V": 21.5}, {"member": "Ti(OMe)4(SMe2) (X = OMe, methoxo)", "ωB97M-V": 23.4}]}]}